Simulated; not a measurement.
{"formula": "SrBi2Nb2O9", "space_group": "Cmc2_1", "property": "the gap and the moments in a hybrid functional", "method": {"name": "a hybrid functional, starting from the crystal as relaxed in r²SCAN", "program": "dft", "settings": {"hybrid": "r2SCAN0"}, "run_in": "r²SCAN0", "as_run": ["The DFT code calculated the crystal as relaxed in r²SCAN, with no atom moved, in r²SCAN0, which has 25% exact exchange at every range, with the rest of exchange and correlation from r²SCAN."], "in_general": "Bands and any moments are made self-consistent in the hybrid from the ground state's magnetic order, with atoms held and without spin–orbit coupling. The less a crystal screens, the more exact exchange it needs. In our tests against 125 nonmagnetic solids' measured gaps, HSE06 was mostly nearer where PBE0 gave under 5 eV, which averaged 0.5 too wide. PBE0 was nearer above. Beyond 6.5 eV both fell short. The DFT code gives the levels and the moments, and our own scripts find the band edges among them.", "caveats": ["Spin–orbit coupling, which is left out, may narrow this gap. In our tests on 266 insulators with bismuth, pooled over methods from PBE and r²SCAN to hybrids and G₀W₀, it took 0.45 eV off the gap in the median, and up to 1.7."]}, "notes": ["The DFT code calculated the crystal as relaxed in r²SCAN, with no atom moved, in r²SCAN0, which has 25% exact exchange at every range, with the rest of exchange and correlation from r²SCAN."], "structure": {"cell": {"a": 24.981, "b": 5.573, "c": 5.591}, "sites": [["Sr", "4a", 0, 0.25, 0], ["Bi", "8b", 0.1998, 0.2188, 0.078], ["Nb", "8b", 0.0835, 0.2504, 0.4966], ["O", "4a", 0, 0.297, 0.4636], ["O", "8b", 0.0675, 0.0188, 0.7378], ["O", "8b", 0.0847, 0.4754, 0.1987], ["O", "8b", 0.1567, 0.1833, 0.4613], ["O", "8b", 0.2501, 0.479, 0.2829]], "relaxed_in": "r²SCAN", "starting_structure": "a calculated one from the Materials Project"}, "values": {"band_gap_by_r²SCAN0_in_eV": 4.65}, "notes_on_the_results": {"notes": ["Band gap (r²SCAN0): 4.65 eV, direct, at the zone-boundary point k = (1, 0, 0). Spin–orbit coupling, which is left out, may narrow this gap. In our tests on 266 insulators with bismuth, pooled over methods from PBE and r²SCAN to hybrids and G₀W₀, it took 0.45 eV off the gap in the median, and up to 1.7. r²SCAN's own gap is 2.82 eV, and direct. Here k is in the reciprocal axes of the conventional cell."]}, "run_times": {"this_calculation": ["r²SCAN0 single point with band energies, 2 runs (28 atoms, 36 k-points): 68 s (bands at 3 k-points) and 2.0 min (bands at 1 k-point) on 16 vCPUs."]}}